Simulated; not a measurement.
{"formula": "LiRhF6", "space_group": "R-3", "property": "magnetic ground state among collinear orders", "method": {"name": "r²SCAN", "program": "dft", "known_error": "On insulators without a U in our tests, it told rightly whether a magnet has a net moment or is an antiferromagnet in 124 of 135, missed measured ordered moments by 0.4 μB on average, and gave an order to 9 of 22 that really have none. Its competing phases and elements may have used one too. Put on one zero, their energies agreed within 0.13 meV per atom in nine of ten, but about one magnetic run in fifty ended in another state."}, "notes": ["The moments are spins alone, and a site's is that within a sphere whose radius is about 0.4 of its atom's shortest bond. That holds only a third to three quarters of a 4d or 5d ion's spin."], "caution": "Some of these results are doubtful; see the notes after them.", "structure": {"cell": {"a": 4.96, "c": 13.51}, "sites": [["Li", "3a", 0, 0, 0], ["Rh", "3b", 0, 0, 0.5], ["F", "18f", 0.0154, 0.3741, 0.2472]], "relaxed_in": "r²SCAN", "starting_structure": "a measured one from the Crystallography Open Database"}, "values": {"magnetic_order": "antiferromagnetic", "kind_of_order_is_decided_in_this_method": true, "net_moment_μB_per_formula_unit": 0.0, "site_moments_μB": {"Rh": [0.99, -0.99], "F": [0.12, -0.12, 0.09, -0.09]}, "list_of_orders_from_another_structure_or_filling": [{"order": "the ground state's order (spins opposed in 2/3 of the Rh–Rh pairs at 4.94 Å, 2/3 at 5.33 Å and none at 7.27 Å)", "energy_meV_per_magnetic_atom": -29}, {"order": "spins opposed in 2/3 of the Rh–Rh pairs at 4.94 Å, 1/3 at 5.33 Å and 2/3 at 7.27 Å", "energy_meV_per_magnetic_atom": -28}, {"order": "spins opposed in 2/3 of the Rh–Rh pairs at 4.94 Å, half at 5.33 Å and half at 7.27 Å", "energy_meV_per_magnetic_atom": -27}, {"order": "spins opposed in 2/3 of the Rh–Rh pairs at 4.94 Å, 1/3 at 5.33 Å and all at 7.27 Å", "energy_meV_per_magnetic_atom": -27}, {"order": "parallel spins", "energy_meV_per_magnetic_atom": 0}]}, "ground_state": {"method": "r²SCAN", "program": "dft", "energy_above_hull_meV_per_atom": 0}, "notes_on_the_results": {"notes": ["By their coarse meshes of k-points, the list's energies can be several meV off.", "Spins are opposed in 2/3 of the Rh–Rh pairs at 4.96 Å and in 2/3 at 5.34 Å. The spins form alternating (012) layers, 3.6 Å apart.", "This is the lowest state found from ten collinear starts. The list's distances and energies, per Rh, are from rougher runs with fewer k-points, on the structure to which parallel spins first relaxed. With the two compared states relaxed and with the full k-points, this state lies 1.6 meV per Rh below parallel spins. The list leaves out further states, from −26 up. In the list, the state at 0 is a metal.", "Parallel spins gain 39 meV per Rh on leaving the crystal's symmetry, under which the electrons share a degenerate level's orbitals equally. That comes from filling some of those orbitals rather than others, together with the distortion, and mostly from the filling if the atoms hardly move. The comparison of the orders allows for it.", "In its magnetic order, a distortion strains the crystal by up to 0.8% and shifts atoms by up to 0.02 Å, which is averaged out in the structure that is given.", "The list is from before parallel spins gained 39 meV per Rh, so its differences hold much of that gain, and aren't couplings of the spins.", "Without a U, the gap in r²SCAN of a compound with moments on an open d shell can be several times too narrow.", "The ground state leaves out spin–orbit coupling, which is strong on Rh, and can change or remove the moments, and with them the order and any gap."]}}